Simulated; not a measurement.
{"formula": "CsTbCdSe3", "space_group": "Cmcm", "property": "the gap and the moments in HISS, a hybrid with two range separations", "method": {"name": "a middle-range hybrid, starting from the crystal as relaxed in r²SCAN+rVV10", "program": "dft", "run_in": "HISS", "in_general": "HISS has exact exchange only at middle range (Lucero et al., 2012). Spin–orbit coupling and zero-point motion are left out. Allowing for those, in our tests it usually beat HSE06 in main-group semiconductors above 1.5 eV (tetrahedral ones mostly within 0.3), copper and silver halides, and wide-gap ionic crystals, though there it stays too narrow. Narrower gaps were too wide, and transition-metal oxides' by up to 3 eV. The DFT code gives the levels and the moments, and our own scripts find the band edges among them.", "caveats": ["The 4f electrons of Tb are held in the core, so these bands lack their levels, some of which may really lie inside a gap.", "The authors of HISS fitted its three parameters partly to the band gaps of a small set of solids, and this crystal may have been among them.", "Our PAW files hold the 4f electrons of Tb in the core, as those of a trivalent ion, so its 4f moments and levels are left out unless a method treats that shell by name."]}, "notes": ["The DFT code calculated the crystal as relaxed in r²SCAN+rVV10, with no atom moved, in HISS, which has exact exchange only at middle range, on PBE: at most 36%, where two electrons are 0.8 Å apart, and none where they meet or are far apart.", "The 4f electrons of Tb are held in the core, so these bands lack their levels, some of which may really lie inside a gap."], "structure": {"cell": {"a": 4.254, "b": 15.818, "c": 11.094}, "sites": [["Cs", "4c", 0, 0.257, 0.25], ["Tb", "4a", 0, 0, 0], ["Cd", "4c", 0, 0.5427, 0.25], ["Se", "4c", 0, 0.9405, 0.25], ["Se", "8f", 0, 0.3787, 0.5449]], "relaxed_in": "r²SCAN+rVV10", "starting_structure": "a measured one from the Crystallography Open Database"}, "values": {"band_gap_by_HISS_in_eV": 3.46, "excess_of_the_least_direct_gap_over_the_band_gap_by_HISS_in_eV": 0.05}, "notes_on_the_results": {"notes": ["Band gap (HISS): 3.46 eV, indirect, from Γ to the zone-boundary point k = (0, 1, 0). The least direct gap is 3.51 eV, at Γ. r²SCAN+rVV10's own gap is 2.61 eV, and its least direct gap is 2.64 eV. Here k is in the reciprocal axes of the conventional cell."]}, "run_times": {"this_calculation": ["HISS single point with band energies (12 atoms, 24 k-points, bands at 3 k-points): 2.4 min on 16 vCPUs (AMD EPYC)."]}}